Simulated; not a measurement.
{"formula": "MnGe6Se8", "space_group": "R-3", "property": "effective masses", "method": {"name": "r²SCAN+rVV10 without spin–orbit coupling or phonons, as the bare bands' conductivity masses, averaged over each edge's carriers at 300 K", "program": "The DFT code and BoltzTraP2 26.3.1", "known_error": "We have no test on magnets, whose masses depend strongly on the functional."}, "notes": ["A carrier's mass is the harmonic mean over directions.", "The distance to the next band is the least at one k-point, among the states within 0.1 eV of the edge.", "A density-of-states mass is that of one band with both spins which would hold as many carriers.", "The moments are held in their order, which a real crystal may have lost at 300 K. Another order, even of nearly the same energy, can halve or double a heavy mass.", "Coordinates of k are in the reciprocal axes of the conventional cell.", "The remaining notes are on the crystal's structure and ground state.", "r²SCAN+rVV10 can choose the wrong magnetic order, or give one to a crystal that really has none."], "caution": "Some of these results are doubtful; see the notes after them.", "structure": {"cell": {"a": 9.077, "c": 15.545}, "sites": [["Mn", "3a", 0, 0, 0], ["Ge", "18f", 0.0018, 0.2446, 0.366], ["Se", "6c", 0, 0, 0.2862], ["Se", "18f", 0.03, 0.7823, 0.0904]], "relaxed_in": "r²SCAN+rVV10", "starting_structure": "a calculated one from the Alexandria database"}, "values": {"electron_mass_mₑ": 1.4, "electron_masses_by_direction_mₑ": {"in the ab plane": 1.7, "along c": 0.98}, "electron_density_of_states_mass_mₑ": 2.2, "effective_density_of_conduction_states_at_300_K_per_cm3": 8.1e+19, "conduction_bottom_at": "zone-boundary point k = (0, 0.5, 1)", "distance_to_the_next_conduction_band_of_its_spin_eV": 0.0, "distance_to_the_conduction_bottom_of_the_other_spin_eV": 0.95, "hole_mass_mₑ": 0.85, "hole_masses_by_direction_mₑ": {"in the ab plane": 0.67, "along c": 1.9}, "hole_density_of_states_mass_mₑ": 0.71, "effective_density_of_valence_states_at_300_K_per_cm3": 1.5e+19, "valence_top_at": "zone-boundary point k = (0, 0, 1.5)", "distance_to_the_next_valence_band_of_its_spin_eV": 0.5, "distance_to_the_valence_top_of_the_other_spin_eV": 0.09}, "ground_state": {"method": "r²SCAN+rVV10", "program": "dft", "energy_above_hull_meV_per_atom": 110, "magnetic_order": "ferromagnetic"}, "notes_on_the_results": {"notes": ["HSE06 puts the conduction bottom at zone-boundary point k = (0, 0, 1.5), so the electrons' masses may differ from these.", "The real crystal may be a metal, without these band edges.", "The remaining notes are on the crystal's structure and ground state.", "Calculated moments can open a gap as narrow as this crystal's in one that is really a metal, as r²SCAN's do in TaSe₂, though a real gap may also be wider."]}, "run_times": {"this_property": ["r²SCAN+rVV10 single point with band energies, 7 runs (15 atoms, 128 k-points, spin-polarised): from 14 s (bands at 1 k-point) to 59 s (bands at 320 k-points) on 16 vCPUs, summing to 5.1 min.", "BoltzTraP2, band interpolation and Boltzmann transport (15 atoms, 7 bands, 636 irreducible k-points): 19 s on 4 vCPUs (Intel Xeon).", "Together these used 83 vCPU-minutes."]}}